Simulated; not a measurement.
{"material": "amorphous In₈₉Si₁₁ oxide", "family": "amorphous oxide semiconductors", "design": {"base": "In", "second": "Si", "second_percent": 11, "third": null, "third_percent": 0, "fourth": null, "fourth_percent": 0}, "nominal_atomic_percent": {"In": 34.83, "O": 60.86, "Si": 4.31}, "method": "One cell of this glass, which learned potentials quenched from the melt and DFT then relaxed. One cell's values scatter about the glass's. Springs kept the hot anions from pairing. So fast a quench leaves more disorder than a real glass has, and the composition may really crystallise or unmix. VASP then calculated the cells in r²SCAN+rVV10 at one k-point, without spin. A cell counts as relaxed if no force is over 0.15 eV/Å. A learned potential proposes how the ions follow a strain or a field, and directions in which it slides are pinned. That can leave one cell's modulus a fifth too high. The moduli are Voigt's averages, an upper bound. Neighbours are counted within 1.32 times the cation's usual distance to its three nearest anions, and their means are over the cations. The mean bond length averages each kind of bond's median. The formation energy is from the elements' crystals and molecules, whose runs had their own cutoff and k-meshes, with no correction. The electrons' responses are plain r²SCAN's. ε∞ is from our DFT code, by perturbation theory on a 3×3×3 mesh, with the cells as VASP had relaxed them. The ions' part of κ is VASP's, with Born charges from a finite field at one k-point. The spectrum is VASP's, of independent electrons on a 3×3×3 mesh, with the empty bands raised by HSE06's shift. Tauc's line is fitted where α is 30,000 to 200,000 per cm, and no gap is given where it ends well below the cells' lowest transitions. The index is at 633 nm, from our DFT code's ε∞, with that spectrum's dispersion.", "check_against_measurements": {"summary": "Against measurements on dense films and bulk glasses of oxides and oxynitrides, this method's mean error, and its root-mean-square error in a change, were: density 1% low and 5% (45 cases); Young's modulus 18% low and 21% (29 cases); index 1% high and 3% (34 cases); dielectric constant κ 3% low and 37% (76 cases); Tauc gap 13% low and 23% (31 cases, and 1 with no value). Over amorphous materials of all sorts, they were 1% high and 2% for 50 bond lengths, and 1% high and 13% for 53 coordination numbers. No formation energy or thermal conductivity was compared. Those cases had ε∞ from VASP's finite field at one k-point, so the index and κ with our DFT code's ε∞ haven't been compared with measurements.", "properties": {"density": {"bar": "met", "least_change_taken_as_resolved": "12%"}, "Young's modulus": {"bar": "missed, with an error in a change of 21% (23% among films), against a bar of 11% and 64% for predicting no change", "least_change_taken_as_resolved": "26%"}, "refractive index": {"bar": "missed, with an error in a change of 4.1% among films, against a bar of 3.5% and 19% for predicting no change", "least_change_taken_as_resolved": "7%"}, "dielectric constant κ": {"bar": "missed, with an error in a change of 37% (45% among films), against a bar of 15% and 90% for predicting no change", "least_change_taken_as_resolved": "57%"}, "mean bond length": {"bar": "missed, with an error in a change of 2.7% among films, against a bar of 2% and 22% for predicting no change", "least_change_taken_as_resolved": "4%"}, "mean coordination number": {"bar": "missed, with an error in a change of 13% (15% among films), against a bar of 10% and 69% for predicting no change", "least_change_taken_as_resolved": "17%"}}}, "atoms_in_the_cell": {"In": 34, "O": 61, "Si": 5}, "density_g_per_cm3": 5.943, "youngs_modulus_gpa": 85.823, "mean_coordination": 5.231, "mean_bond_length_angstrom": 2.092, "formation_energy_ev_per_atom": -1.908, "static_dielectric_constant": 12.994, "refractive_index": 2.037, "bulk_modulus_gpa": 86.411, "shear_modulus_gpa": 32.156, "electronic_dielectric_constant": 3.939, "hse06_gap_between_levels_at_gamma_ev": 2.472, "failures": [], "structure_from_the_learned_potential": {"cubic_cell_side_angstrom": 11.218, "positions_angstrom": {"In": [[0.94, 7.736, 0.193], [6.403, 10.515, 10.294], [6.078, 9.736, 4.167], [7.746, 0.161, 1.643], [2.471, 6.641, 8.566], [7.815, 7.278, 5.572], [1.088, 0.467, 0.301], [9.991, 2.457, 1.954], [4.065, 6.607, 5.607], [5.99, 4.099, 6.262], [6.049, 7.061, 8.817], [0.05, 6.83, 5.814], [4.038, 6.945, 0.589], [8.353, 5.077, 0.308], [9.39, 10.132, 6.684], [2.322, 4.104, 6.863], [0.096, 1.577, 6.8], [3.185, 9.844, 9.488], [9.516, 1.031, 9.612], [7.756, 1.227, 4.791], [2.277, 1.251, 3.204], [9.415, 6.816, 8.667], [0.194, 9.366, 8.693], [6.19, 3.127, 2.717], [1.993, 7.261, 3.142], [5.601, 9.792, 6.982], [6.431, 2.516, 9.067], [4.022, 1.254, 6.432], [10.04, 6.18, 2.716], [2.323, 9.75, 6.056], [2.774, 4.127, 1.812], [6.003, 6.339, 3.077], [2.16, 2.57, 9.549], [4.165, 1.48, 0.488]], "O": [[9.56, 6.787, 4.619], [9.209, 4.82, 9.585], [7.189, 4.864, 2.258], [2.162, 4.566, 8.902], [9.935, 2.624, 8.139], [0.636, 3.406, 5.802], [0.365, 1.381, 9.813], [9.33, 1.031, 0.477], [1.791, 3.303, 3.454], [2.821, 7.707, 10.315], [1.431, 8.275, 4.864], [2.242, 2.622, 0.479], [7.615, 3.77, 7.723], [2.218, 6.043, 1.257], [10.285, 3.276, 3.816], [4.453, 8.805, 5.449], [0.604, 5.503, 4.019], [4.221, 2.401, 2.426], [4.494, 9.819, 11.217], [2.071, 8.738, 7.988], [9.408, 0.851, 5.957], [7.969, 2.022, 2.638], [7.641, 6.794, 7.594], [4.706, 4.742, 1.136], [11.152, 7.395, 9.636], [1.875, 6.172, 6.581], [7.634, 9.495, 0.466], [10.247, 8.184, 7.116], [9.583, 10.33, 8.8], [3.967, 4.431, 5.725], [7.517, 9.316, 6.199], [2.17, 2.05, 7.453], [0.431, 1.082, 2.17], [7.845, 10.735, 3.587], [3.168, 8.542, 1.833], [8.645, 7.029, 1.315], [6.786, 3.95, 10.724], [6.177, 0.941, 0.374], [5.647, 9.155, 8.946], [3.907, 6.363, 3.501], [7.625, 7.178, 10.287], [10.027, 4.524, 1.364], [2.701, 0.431, 5.005], [5.835, 0.215, 5.62], [5.125, 2.613, 7.491], [1.109, 9.779, 10.632], [7.012, 7.967, 3.736], [4.938, 5.817, 10.104], [6.206, 5.906, 5.248], [3.06, 0.66, 10.113], [7.406, 0.739, 9.094], [4.382, 6.824, 7.644], [9.97, 5.227, 7.201], [5.994, 7.452, 1.146], [2.878, 11.178, 1.602], [5.169, 10.368, 2.468], [0.424, 10.706, 6.852], [6.49, 2.84, 4.742], [0.192, 7.657, 2.082], [4.546, 3.078, 10.196], [3.769, 10.698, 7.53]], "Si": [[0.467, 3.876, 4.257], [3.96, 9.92, 1.547], [7.478, 7.869, 0.567], [5.224, 4.414, 10.844], [9.213, 4.095, 8.089]]}}, "structure_relaxed_by_dft": {"cubic_cell_side_angstrom": 11.194, "positions_angstrom": {"In": [[0.938, 7.727, 0.195], [6.389, 10.492, 10.266], [6.09, 9.721, 4.169], [7.751, 0.161, 1.64], [2.438, 6.63, 8.559], [7.801, 7.255, 5.562], [1.052, 0.469, 0.313], [9.976, 2.462, 1.952], [4.042, 6.592, 5.59], [5.97, 4.099, 6.247], [6.025, 7.035, 8.794], [0.045, 6.81, 5.813], [4.033, 6.929, 0.597], [8.346, 5.063, 0.3], [9.374, 10.112, 6.647], [2.323, 4.093, 6.847], [0.108, 1.569, 6.788], [3.184, 9.823, 9.47], [9.488, 1.029, 9.573], [7.752, 1.244, 4.776], [2.262, 1.242, 3.201], [9.386, 6.815, 8.655], [0.187, 9.354, 8.679], [6.178, 3.128, 2.703], [1.979, 7.237, 3.137], [5.594, 9.788, 6.974], [6.415, 2.511, 9.045], [4.013, 1.262, 6.412], [10.016, 6.155, 2.712], [2.321, 9.725, 6.05], [2.766, 4.111, 1.826], [6.002, 6.329, 3.065], [2.149, 2.562, 9.538], [4.157, 1.463, 0.494]], "O": [[9.54, 6.773, 4.605], [9.193, 4.811, 9.559], [7.201, 4.86, 2.242], [2.149, 4.555, 8.892], [9.911, 2.616, 8.111], [0.621, 3.402, 5.802], [0.361, 1.364, 9.771], [9.32, 1.037, 0.46], [1.766, 3.283, 3.453], [2.829, 7.706, 10.299], [1.428, 8.254, 4.86], [2.211, 2.605, 0.498], [7.593, 3.768, 7.703], [2.211, 6.015, 1.238], [10.229, 3.314, 3.81], [4.448, 8.776, 5.451], [0.619, 5.5, 4.01], [4.207, 2.391, 2.436], [4.492, 9.806, 0.011], [2.066, 8.717, 7.971], [9.41, 0.856, 5.924], [7.957, 2.028, 2.625], [7.614, 6.753, 7.572], [4.713, 4.72, 1.163], [11.154, 7.358, 9.6], [1.871, 6.154, 6.567], [7.64, 9.488, 0.459], [10.212, 8.169, 7.101], [9.539, 10.302, 8.771], [3.949, 4.406, 5.678], [7.5, 9.291, 6.189], [2.17, 2.044, 7.44], [0.399, 1.063, 2.195], [7.854, 10.717, 3.584], [3.161, 8.519, 1.84], [8.646, 7.015, 1.299], [6.779, 3.929, 10.702], [6.179, 0.944, 0.373], [5.617, 9.125, 8.932], [3.901, 6.343, 3.475], [7.621, 7.188, 10.242], [10.036, 4.513, 1.336], [2.688, 0.423, 5.002], [5.828, 0.235, 5.607], [5.097, 2.625, 7.485], [1.09, 9.759, 10.619], [7.017, 7.956, 3.717], [4.935, 5.802, 10.104], [6.182, 5.901, 5.23], [3.054, 0.654, 10.091], [7.379, 0.726, 9.048], [4.362, 6.751, 7.636], [9.953, 5.23, 7.174], [5.994, 7.44, 1.131], [2.858, 11.146, 1.607], [5.156, 10.353, 2.484], [0.431, 10.677, 6.842], [6.48, 2.849, 4.725], [0.186, 7.642, 2.078], [4.524, 3.068, 10.192], [3.764, 10.687, 7.519]], "Si": [[0.453, 3.875, 4.258], [3.95, 9.9, 1.556], [7.48, 7.861, 0.556], [5.216, 4.395, 10.837], [9.195, 4.093, 8.058]]}}, "run_times": ["r²SCAN response to a field in our DFT code, 4 runs (97 to 102 atoms): 26 to 33 s each on one H100."]}